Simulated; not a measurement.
{"formula": "MgZnO2", "space_group": "Pmc2_1", "property": "core-level shift in X-ray photoemission", "of": {"line": "Zn 2p", "reference": "zinc, in space group 194"}, "method": {"name": "r²SCAN without spin–orbit coupling, with a core electron taken out of one atom in a supercell of 64 atoms, and the valence electrons relaxed (ΔSCF). Our own script subtracts the reference crystal's result", "program": "VASP 6.6.1, with our DFT code and pydefect 0.10.1 for a charged supercell's images", "known_error": "In our tests on 16 lines of oxides with a gap, 11 shifts were 0.4 to 1.5 eV above the measured ones, by 1.1 on average, and the others, which were Ti's and those of the narrow-gap Bi₂O₂Se, were up to 0.8 below them."}, "notes": ["The hole leaves the supercell charged. The screening part includes a correction of +0.67 eV for its periodic images, with the electrons' permittivity of 3.3 to 3.4 that our DFT code gives in r²SCAN.", "Counted from the valence band's top, as the known error's measurements of such crystals are too, a shift tells as much of that top as of the atom's charge. Counted from the Fermi level, as most spectra are, the line would lie higher by up to that top's real distance from the conduction band. The top is r²SCAN's, whose error differs between kinds of state, so a small shift between two crystals with unlike tops may be the functional's.", "A positive shift is a higher binding energy than the reference's. The initial-state part is from the level's depth in the ground state, and the screening part is positive where the hole is screened less well than in the reference. Satellites, vibrations and surfaces are left out.", "The level's depth is from the crystal's own cell, and the screening part from two runs of the supercell with the same settings, with the hole and without. There the hole's atom is a species of its own, and the others may have softer PAW files.", "The reference was calculated at its measured structure.", "The remaining notes are on the crystal's structure and ground state.", "The gap in r²SCAN is typically 20 to 30% too narrow, by our tests."], "structure": {"cell": {"a": 3.265, "b": 5.614, "c": 5.153}, "sites": [["Mg", "2a", 0, 0.1706, 0], ["Zn", "2b", 0.5, 0.3329, 0.5002], ["O", "2a", 0, 0.1638, 0.6163], ["O", "2b", 0.5, 0.3324, 0.1146]], "relaxed_in": "r²SCAN", "starting_structure": "an ordered model of a disordered alloy, made by putting other elements into a structure from the Materials Project or the Crystallography Open Database and relaxing it with the learned potential PET-OMat"}, "values": {"binding_energy_from_the_valence_band_top_eV": 1019.53, "binding_energy_shift_eV": -2.27, "initial_state_part_eV": -4.52, "screening_part_eV": 2.25, "counted_from": "the valence band's top", "reference_counted_from": "the Fermi level"}, "ground_state": {"method": "r²SCAN", "program": "our DFT code", "energy_above_hull_meV_per_atom": 51, "magnetic_order": "none"}, "run_times": {"this_property": ["Our DFT code, r²SCAN DFPT permittivity and Born charges with their ground state (8 atoms, 180 k-points, further k-points of its own for the field's response): 11 s on 16 vCPUs (AMD EPYC).", "pydefect, image-charge correction: 2 s on 4 vCPUs (Intel Xeon).", "Its runs, timed or not, include those on its reference."]}}